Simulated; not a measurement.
{"formula": "Li2MgBr4", "space_group": "Cmmm", "property": "spin–orbit splittings at the band edges", "method": {"name": "r²SCAN with spin–orbit coupling", "program": "dft", "known_error": "In our tests on 11 semiconductors with no atom heavier than tellurium, r²SCAN's split-off energies were typically 5% under the measured ones (in Carrier and Wei, arXiv:cond-mat/0403409), while its gaps are usually too narrow, and its spin splittings have had only one test against measurement (Sakano et al., arXiv:1205.3005)."}, "notes": ["The bands, and so the gap, were made self-consistent with spin–orbit coupling, with no atom moved.", "The crystal has an inversion, which with time reversal keeps every level twofold, so no band's spins are split.", "The remaining notes are on the crystal's structure and ground state.", "The gap of a halide in r²SCAN is typically 25 to 35% too narrow, by our tests."], "caution": "Some of these results are doubtful; see the notes after them.", "structure": {"cell": {"a": 7.791, "b": 11.025, "c": 3.864}, "sites": [["Li", "4e", 0.25, 0.25, 0], ["Mg", "2c", 0.5, 0, 0.5], ["Br", "4g", 0.2615, 0, 0], ["Br", "4j", 0, 0.2579, 0.5]], "relaxed_in": "r²SCAN", "starting_structure": "a calculated one from the Materials Project"}, "values": {"r²SCAN_gap_without_the_coupling_eV": 5.41, "r²SCAN_gap_with_the_coupling_eV": 5.25, "valence_top_at": "Γ", "conduction_bottom_at": "Γ", "valence_spin_splitting_meV": 0, "valence_spin_splitting_coefficient_α_eV_Å": 0, "conduction_spin_splitting_meV": 0, "conduction_spin_splitting_coefficient_α_eV_Å": 0}, "ground_state": {"method": "r²SCAN", "program": "dft", "energy_above_hull_meV_per_atom": 2, "magnetic_order": "none"}, "notes_on_the_results": {"notes": ["Without the coupling, the valence edge at Γ has three levels within 29 meV. With it, the second pair of levels there lies 17 meV lower than the first, and the third 324 meV lower. The closest fit to one threefold level has a split-off energy of 315 meV. That doesn't count as a value, since without the coupling another level lies only 272 meV beyond them, and may be among those pairs.", "Without the coupling, the conduction edge isn't a threefold level that lies clear of the other bands, so it gets no split-off energy.", "The remaining notes are on the crystal's structure and ground state.", "Learned potentials relaxed some other structures of this formula and put them higher, and DFT didn't calculate them, so one may still be lower."]}, "run_times": {"this_property": ["r²SCAN+SOC single point with band energies (7 atoms, 54 k-points, with a search for the band edges over many further k-points): 8 s on 16 vCPUs (AMD EPYC)."]}}